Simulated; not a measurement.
{"formula": "Ca3La3(BO3)5", "space_group": "P6_3mc", "property": "spontaneous polarisation and its reversal", "method": {"name": "r²SCAN, by the Berry phase along a path from a relaxed non-polar structure, at 0 K", "program": "The DFT code, with our own scripts for that structure, the path, the branch and the barrier", "known_error": "The error of these figures isn't known, since our tests against measurement counted no such run."}, "notes": ["References were sought only in the crystal's primitive cell. An antipolar order that needs a larger cell wasn't tried, and could lie far lower, even below the crystal.", "The search can miss a real ferroelectric, as in our tests it did NaNO₂, which reverses by turning its groups.", "The remaining notes are on the crystal's structure and ground state.", "The gap in r²SCAN is typically 20 to 30% too narrow, by our tests."], "caution": "Some of these results are doubtful; see the notes after them.", "structure": {"cell": {"a": 10.52, "c": 6.393}, "sites": [["Ca", "6c", 0.473, 0.527, 0], ["La", "6c", 0.1563, 0.8437, 0.3202], ["B", "2a", 0, 0, 0.4852], ["B", "2b", "1/3", "2/3", 0.3355], ["B", "6c", 0.1989, 0.8011, 0.7863], ["O", "6c", 0.0754, 0.9246, 0.9786], ["O", "6c", 0.2265, 0.7735, 0.9839], ["O", "6c", 0.4096, 0.5904, 0.3351], ["O", "12d", 0.0724, 0.3738, 0.685]], "relaxed_in": "r²SCAN", "starting_structure": "a measured one from the Crystallography Open Database"}, "values": {"spontaneous_polarisation_μC_per_cm2": null, "switching_barrier_upper_bound_meV_per_atom": null, "polar_well_depth_upper_bound_meV_per_atom": null, "ideal_switching_field_upper_bound_MV_per_cm": null}, "ground_state": {"method": "r²SCAN", "program": "dft", "energy_above_hull_meV_per_atom": 0, "magnetic_order": "none"}, "notes_on_the_results": {"notes": ["This run failed a check, so its figures are only in these notes, as calculated, and aren't given as values. The route that was found is so long and so high that it says little of the crystal's own polarisation.", "The polarisation came out as 105 μC/cm², along +c. The polarisation is the change from the reference, a non-polar structure halfway to the reversed crystal, on the one branch that the Berry phase follows over 11 points of a path from there to the crystal, which are interpolated and not relaxed. It is the charge that this route carries, and one that moves other atoms, or turns whole molecules, can give another size or the opposite sign.", "Relaxed with its symmetry held, the reference has space group P312, and came out 620 meV per atom above the crystal.", "With its own axes and origin, it has a = 10.362 Å and c = 7.386 Å, with Ca at 6l (0.1412, 0.2922, 0.7596), La at 3j (0.8038, 0.1962, 0), La at 3k (0.4922, 0.5078, 0.5), B at 1a (0, 0, 0), B at 1d (1/3, 2/3, 0.5), B at 2i (2/3, 1/3, 0.2317), B at 3j (0.4571, 0.5429, 0), B at 3k (0.8759, 0.1241, 0.5), O at 6l (0.0724, 0.4153, 0.0216), O at 6l (0.169, 0.0809, 0.839), O at 6l (0.1989, 0.5194, 0.6447), O at 6l (0.2608, 0.0096, 0.4896) and O at 6l (0.5891, 0.1795, 0.7798).", "From the reference to the crystal, the crystal's sites move along the polarisation by Ca +0.42, La +0.87, B1 +0.33, B2 +0.97, B3 +0.66, O1 +0.29, O2 −0.30, O3 −0.01 and O4 +0.01 Å, measured from the mean of the O atoms. The largest shift in any direction is 1.50 Å, of O.", "Barrier to reversal: 620 meV per atom, since the reference is the top of the path. Another route could be easier.", "Ideal switching field: 220 MV/cm, from the path's steepest slope of the energy against the polarisation, with the whole crystal turning over at once. Real crystals switch at far lower fields, by moving the walls between domains, if they don't break down first.", "The path has a gap at every point that was calculated, and the reference's is 2.51 eV.", "The search found only far references, which take a large shear, or a shift of over 1.2 Å for some atom or 0.56 Å as a root mean square. A real crystal may well not switch by so long a route.", "A path with a barrier of over 300 meV per atom doesn't show that a field could reverse the crystal."]}, "run_times": {"this_property": ["r²SCAN relaxation, 2 runs (52 atoms): 22 s (12 k-points, 2 steps) and 62 s (24 k-points, 11 steps) on 16 vCPUs.", "r²SCAN single point (52 atoms, 80 k-points): 32 s on 16 vCPUs (Intel Xeon).", "r²SCAN single point with band energies, 2 runs (52 atoms, 12 k-points): 10 s (bands at 10 k-points) and 20 s (bands at 18 k-points) on 16 vCPUs (AMD EPYC).", "r²SCAN single point with Berry-phase polarisation, 10 runs (52 atoms, 36 k-points): 12 to 37 s each on 16 vCPUs, summing to 3.7 min.", "r²SCAN single point with Berry-phase polarisation (52 atoms, 36 k-points): 44 s on 4 vCPUs (Intel Xeon).", "Together these used 1.7 vCPU-hours."]}}